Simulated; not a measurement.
{"formula": "Ba5Pd6", "space_group": "Cmmm", "property": "Bader charges", "method": {"name": "r²SCAN, with Bader's analysis of the density", "program": "our DFT code", "known_error": "In our tests on over 100 crystals, our DFT code's and VASP's mean charges of an element differed by 0.01 e in the median, and by about 0.3 e at most, in perchlorates, where our DFT code's match a calculation with all the electrons."}, "notes": ["Sites are numbered by element in the order of the structure's list, and are given only where an element's atoms differ by 0.05 e or more.", "A Bader charge is not an oxidation state: in a salt it's usually smaller, and in an alloy it also counts how the atoms share the space.", "Our own script averages the atoms' charges, and gives any maximum of the density on a bond between two like atoms of a non-metal or metalloid to those atoms.", "Electrons between the atoms, as in an electride, count as an atom's unless the density has a maximum there."], "structure": {"cell": {"a": 4.632, "b": 31.028, "c": 4.483}, "sites": [["Ba", "2a", 0, 0, 0], ["Ba", "4i", 0, 0.3871, 0], ["Ba", "4j", 0, 0.1971, 0.5], ["Pd", "4i", 0, 0.2758, 0], ["Pd", "4j", 0, 0.087, 0.5], ["Pd", "4j", 0, 0.4579, 0.5]], "relaxed_in": "r²SCAN", "starting_structure": "a calculated one from the Alexandria database"}, "values": {"mean_charges_e": {"Ba": 1.17, "Pd": -0.98}, "charges_of_unlike_sites_e": {"Ba1": 1.29, "Ba2": 1.15, "Ba3": 1.14, "Pd1": -1.14, "Pd2": -1.04, "Pd3": -0.76}, "mean_basin_volumes_Å3": {"Ba": 28.8, "Pd": 29.7}}, "ground_state": {"method": "r²SCAN", "program": "our DFT code", "energy_above_hull_meV_per_atom": 38, "magnetic_order": "none"}, "run_times": {"this_property": ["Our DFT code, r²SCAN single point with Bader charges (11 atoms, 288 k-points): 53 s on 4 vCPUs (AMD EPYC)."]}}